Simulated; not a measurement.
{"formula": "AgNiTc2O8", "space_group": "C2/m", "property": "band gap", "method": {"name": "HSE06, without phonons or spin–orbit coupling", "program": "dft", "known_error": "In our tests HSE06 and r²SCAN disagreed on which magnets are half-metals, as on Co₂MnSi and Co₂FeSi, and we have no test of one spin's gap against measurement."}, "notes": ["HSE06 exaggerates a metal's splitting of the spins, and can make a half-metal of one that really has no such gap, or no moments.", "The calculation keeps the crystal's symmetry, so it could miss a gap that needs orbitals or charges to order, or atoms to pair.", "Spin–orbit coupling, which is left out, can open a gap in a partly filled 4d or 5d shell.", "An atomic sphere holds only a third to three quarters of a 4d or 5d ion's spin.", "The remaining notes are on the crystal's structure and ground state.", "r²SCAN+U can choose the wrong magnetic order, or give one to a crystal that really has none.", "With a U, an order of the d orbitals can distort a crystal far more than it really does."], "caution": "The crystal's structure or ground state is in some doubt; see the notes after the results.", "structure": {"cell": {"a": 8.769, "b": 5.743, "c": 6.892, "beta": 90.78}, "sites": [["Ag", "2a", 0, 0, 0], ["Ni", "2c", 0, 0, 0.5], ["Tc", "4i", 0.3568, 0, 0.2704], ["O", "4i", 0.2254, 0, 0.4562], ["O", "4i", 0.259, 0, 0.0528], ["O", "8j", 0.0286, 0.2489, 0.7125]], "relaxed_in": "r²SCAN+U (U = 2.4 eV on Ni)", "starting_structure": "a calculated one from the Alexandria database"}, "values": {"band_gap_eV": 0.0, "gap_of_one_spin_eV": 3.13, "sizes_of_the_largest_moments_within_atomic_spheres_μB": {"Ni": 1.66, "Tc": 0.21}}, "ground_state": {"method": "r²SCAN+U", "program": "dft", "energy_above_hull_meV_per_atom": 58, "band_gap_eV": 0.0, "magnetic_order": "ferromagnetic"}, "notes_on_the_results": {"notes": ["It is a half-metal in HSE06: the majority spin has a gap of 3.13 eV, with the Fermi level about 2.3 eV above the gap's lower edge.", "In r²SCAN+U it is a half-metal too.", "The remaining notes are on the crystal's structure and ground state.", "The crystal's relaxation moved far from the starting structure.", "The crystal's relaxation began in space group P-3m1 with 12 atoms in the primitive cell, and didn't keep that symmetry.", "The crystal comes out as a metal with its U, which suits insulators: a U favours moments, and an order of charges or orbitals that would open a gap can be missed."]}, "run_times": {"this_property": ["HSE06 single point with band energies, 2 runs (12 atoms, 90 k-points, bands at 15 k-points, spin-polarised): 56 to 83 s each on 16 vCPUs (AMD EPYC).", "PBEsol+U single point, 2 runs (12 atoms, 18 k-points, spin-polarised): 6 to 7 s each on 4 vCPUs (AMD EPYC).", "PBEsol+U search for the lowest filling of the orbitals (12 atoms, 18 k-points, spin-polarised, light settings): 43 s on 4 vCPUs (AMD EPYC).", "Together these used 41 vCPU-minutes."]}}